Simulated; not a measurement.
{"formula": "CaPtSn", "space_group": "Pnma", "property": "relaxed structure and formation energy", "method": {"name": "r²SCAN", "program": "our DFT code", "known_error": "On alloys and other crystals with few anions or none in our tests, it missed measured formation enthalpies by 0.05 eV per atom and volumes by 1.5% on average. Its competing phases and elements may have used one too. Put on one zero, their energies agreed within 0.13 meV per atom in nine of ten, but about one magnetic run in fifty ended in another state."}, "notes": ["A learned potential took the relaxation's first steps, and DFT finished it. No distortion of lower symmetry was looked for, except any that an order of spins or orbitals brings, so the crystal may be unstable against one.", "The values with spin–orbit coupling rest on a further run, with no atom moved. All the others leave it out. In our tests on six compounds, our DFT code and VASP differed by 0.01 eV per atom on average in the coupling's effect on the formation energy.", "The hull is built from a list of measured and predicted phases of these elements, in the same method. Most of those were relaxed by a learned potential and then loosely by DFT, which in a few left the potential's cell as it was.", "In our tests the cohesive energies of 22 transition metals missed by 0.4 eV per atom on average, and a compound carries its elements' errors in proportion.", "The states at the Fermi level are averaged over about 0.1 eV.", "The formation energy is relative to fcc Ca, fcc Pt and grey Sn.", "r²SCAN puts grey tin, the reference for Sn, about 0.1 eV per atom too far below white tin, the metal (against the real difference in Mehl et al., arXiv:2010.07168). So a metal's formation energy can be about 0.1 eV too high for each Sn atom, as our fit to measured intermetallics also finds, with a wide scatter. That changes its energy above the hull only where elemental Sn is a competing phase."], "values": {"formation_energy_eV_per_atom": -1.001, "energy_above_hull_meV_per_atom": 0, "cohesive_energy_eV_per_atom": 4.68, "band_gap_eV": 0.0, "states_at_fermi_level_per_eV_per_atom": 0.38, "unenhanced_sommerfeld_coefficient_mJ_per_K2_per_mol_of_atoms": 0.89, "density_g_per_cm3": 8.75, "volume_Å3_per_atom": 22.38, "magnetic_order": "none", "formation_energy_with_spin_orbit_eV_per_atom": -0.979, "band_gap_with_spin_orbit_eV": 0.0, "states_at_fermi_level_with_spin_orbit_per_eV_per_atom": 0.4, "dimensions_of_bonding": 3, "is_polar": false, "nearest_neighbours_Å": {"Pt–Sn": 2.7, "Ca–Pt": 3.05}, "neighbours": {"Ca": "5 Pt (1 at 3.05, 2 at 3.16 and 2 at 3.30 Å), 6 Sn at 3.27 to 3.38 Å and 4 Ca (2 at 3.76 and 2 at 3.81 Å) [1 more Pt at 3.71 Å]", "Pt": "4 Sn (1 at 2.70, 2 at 2.72 and 1 at 2.78 Å) and 5 Ca (1 at 3.05, 2 at 3.16 and 2 at 3.30 Å)", "Sn": "4 Pt (1 at 2.70, 2 at 2.72 and 1 at 2.78 Å) and 6 Ca at 3.27 to 3.38 Å"}, "shortest_distances_of_other_pairs_Å": {"Sn–Sn": 3.58}, "lowest_mixture_of_other_formulas": [{"formula": "Ca2Pt2Sn", "space_group": "C2/c", "share_of_atoms": 0.5, "formation_energy_eV_per_atom": -1.026, "structure_is_by_analogy": true}, {"formula": "Ca2Pt3Sn5", "space_group": "Pnma", "share_of_atoms": 0.333, "formation_energy_eV_per_atom": -0.773, "structure_is_from": "the Materials Project"}, {"formula": "Ca2PtSn2", "space_group": "C2/m", "share_of_atoms": 0.167, "formation_energy_eV_per_atom": -0.892, "structure_is_from": "OQMD"}], "energy_above_that_mixture_meV_per_atom": -81}, "structure": {"cell": {"a": 7.352, "b": 4.607, "c": 7.93}, "sites": [["Ca", "4c", 0.0186, 0.25, 0.187], ["Pt", "4c", 0.2909, 0.25, 0.8961], ["Sn", "4c", 0.1681, 0.25, 0.5755]], "relaxed_in": "r²SCAN", "before_relaxation": {"source": "a calculated one from the Materials Project", "space_group": "Pnma", "cell": {"a": 7.38, "b": 4.624, "c": 7.905}, "sites": [["Ca", "4c", 0.0179, 0.25, 0.188], ["Pt", "4c", 0.2932, 0.25, 0.899], ["Sn", "4c", 0.1701, 0.25, 0.5775]]}}, "notes_on_the_results": {"notes": ["Learned potentials relaxed some other structures of this formula and put them higher, and DFT didn't calculate them. The nearest is in space group P2_13, and is estimated to lie about 155 meV per atom higher.", "The relaxed crystal is itself among the listed phases, one from the Materials Project, and the Materials Project or the COD lists a sample in its space group.", "No lower state came from starting with parallel spins."]}, "run_times": {"relaxation_and_ground_state": ["The learned potential PET-MAD, first guess at the structure, which DFT may not use (12 atoms): 9 s on 4 vCPUs (AMD EPYC).", "Our DFT code, r²SCAN single point, 5 runs (12 atoms): from 8 s (45 k-points, spin-polarised) to 42 s (320 k-points) on 4 vCPUs (AMD EPYC), summing to 91 s.", "Our DFT code, r²SCAN relaxation (12 atoms, 144 k-points, 5 steps): 8 s on 16 vCPUs (AMD EPYC).", "Our DFT code, r²SCAN single point with band energies (12 atoms, 168 k-points, bands at 174 k-points): 15 s on 16 vCPUs (AMD EPYC).", "Our DFT code, r²SCAN single point with density of states (12 atoms, 64 k-points, 512-point k-mesh for the density of states): 12 s on 16 vCPUs (AMD EPYC).", "Our DFT code, r²SCAN+SOC single point with density of states (12 atoms, 64 k-points, 512-point k-mesh for the density of states): 29 s on 16 vCPUs (AMD EPYC).", "Together these used 24 vCPU-minutes."]}}